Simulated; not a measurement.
{"formula": "C8H10Br3NO8Pb", "space_group": "P-1", "property": "relaxed structure and formation energy", "method": {"name": "r²SCAN+rVV10", "program": "our DFT code", "known_error": "On molecular and organic crystals with hydrogen in our tests, none with a Hubbard U, it put 14 formation energies 0.1 eV per atom below their measured enthalpies, and made volumes 5% too small, on average. Its competing phases and elements may have used any of our builds. Put on one zero, their energies agreed within 0.13 meV per atom in nine of ten, but about one magnetic run in fifty ended in another state."}, "notes": ["The values with spin–orbit coupling rest on a further run, with no atom moved. All the others leave it out. In our tests on six compounds, our DFT code and VASP differed by 0.01 eV per atom on average in the coupling's effect on the formation energy.", "The hull is built from a list of measured and predicted phases of these elements, in the same method. Most of those were relaxed by a learned potential and then loosely by DFT, which in a few left the potential's cell as it was.", "Without spin–orbit coupling, which lowers free atoms of Tl, Pb, Bi and Po, the cohesive energy is too high.", "The formation energy leaves out zero-point energy, which matters with so much hydrogen, and in our tests those of compounds rich in N–H bonds lay 0.06 to 0.19 eV per atom below their measured enthalpies.", "An organic compound can lie far above the hull and still keep, since its bonds change only over high barriers.", "The groups are judged by their atoms' distances, and leave out bonds to metals.", "A label such as H1 counts that element's sites, in the structure's order.", "The formation energy is relative to N₂ molecules, H₂ molecules, fcc Pb, graphite, O₂ molecules and solid Br₂.", "Our list of phases has no other structure of this formula, so none was compared.", "The gap in r²SCAN+rVV10 is typically 20 to 30% too narrow, by our tests."], "structure": {"cell": {"a": 7.385, "b": 9.079, "c": 12.404, "alpha": 70.18, "beta": 73.21, "gamma": 67.13}, "sites": [["N", "2i", 0.2359, 0.0132, 0.0869], ["H", "2i", 0.0504, 0.3275, 0.2369], ["H", "2i", 0.1511, 0.6888, 0.7695], ["H", "2i", 0.166, 0.7051, 0.5962], ["H", "2i", 0.1475, -0.0072, 0.3282], ["H", "2i", 0.1362, 0.1061, 0.1219], ["H", "2i", 0.2655, 0.7907, 0.4725], ["H", "2i", 0.2764, 0.9004, 0.1431], ["H", "2i", 0.3114, 0.0559, 0.3276], ["H", "2i", 0.3056, 0.3856, 0.6746], ["H", "2i", 0.4839, 0.7563, 0.3098], ["Pb", "2i", 0.355, 0.4549, 0.4096], ["C", "2i", 0.0041, 0.6828, 0.2862], ["C", "2i", 0.1247, 0.1681, 0.7889], ["C", "2i", 0.1275, 0.1618, 0.9014], ["C", "2i", 0.237, 0.02, 0.976], ["C", "2i", 0.2402, 0.0315, 0.7455], ["C", "2i", 0.3536, 0.8855, 0.9265], ["C", "2i", 0.3567, 0.8893, 0.8134], ["C", "2i", 0.4884, 0.7485, 0.7597], ["O", "2i", 0.03, 0.745, 0.7354], ["O", "2i", 0.0638, 0.4317, 0.652], ["O", "2i", 0.1745, 0.6885, 0.2821], ["O", "2i", 0.27, 0.6828, 0.5279], ["O", "2i", 0.2806, 0.9525, 0.3458], ["O", "2i", 0.3401, 0.2484, 0.2941], ["O", "2i", 0.4177, 0.64, 0.7642], ["O", "2i", 0.4443, 0.3613, 0.6823], ["Br", "2i", 0.026, 0.6471, 0.0434], ["Br", "2i", 0.2426, 0.0445, 0.5884], ["Br", "2i", 0.489, 0.3066, 0.9803]], "relaxed_in": "r²SCAN+rVV10", "before_relaxation": {"source": "a measured one from the Crystallography Open Database", "space_group": "P-1", "cell": {"a": 7.536, "b": 9.252, "c": 12.675, "alpha": 70.76, "beta": 73.91, "gamma": 66.4}, "sites": [["N", "2i", 0.2359, 0.0097, 0.0801], ["H", "2i", 0.0756, 0.1976, 0.223], ["H", "2i", 0.128, 0.7495, 0.7472], ["H", "2i", 0.1481, 0.6855, 0.5391], ["H", "2i", 0.1585, 0.0023, 0.3311], ["H", "2i", 0.1622, 0.0912, 0.1085], ["H", "2i", 0.273, 0.7778, 0.4885], ["H", "2i", 0.3078, 0.9229, 0.121], ["H", "2i", 0.325, 0.0192, 0.3447], ["H", "2i", 0.3484, 0.3665, 0.6618], ["H", "2i", 0.4489, 0.7053, 0.3446], ["Pb", "2i", 0.3536, 0.4561, 0.4016], ["C", "2i", 0.0056, 0.6794, 0.2858], ["C", "2i", 0.1267, 0.1691, 0.7879], ["C", "2i", 0.1284, 0.1617, 0.8983], ["C", "2i", 0.2387, 0.018, 0.9691], ["C", "2i", 0.2412, 0.0345, 0.7438], ["C", "2i", 0.3553, 0.8895, 0.9188], ["C", "2i", 0.357, 0.8938, 0.8091], ["C", "2i", 0.4897, 0.7541, 0.7543], ["O", "2i", 0.023, 0.743, 0.7399], ["O", "2i", 0.0602, 0.4284, 0.6552], ["O", "2i", 0.174, 0.6836, 0.2788], ["O", "2i", 0.2675, 0.6837, 0.5252], ["O", "2i", 0.2766, 0.9516, 0.3427], ["O", "2i", 0.3441, 0.2426, 0.2993], ["O", "2i", 0.4218, 0.6462, 0.7598], ["O", "2i", 0.4489, 0.3644, 0.681], ["Br", "2i", 0.0251, 0.6534, 0.0442], ["Br", "2i", 0.2446, 0.0507, 0.5894], ["Br", "2i", 0.4874, 0.3035, 0.9902]]}}, "values": {"formation_energy_eV_per_atom": -0.664, "energy_above_hull_meV_per_atom": 199, "cohesive_energy_eV_per_atom": 4.54, "band_gap_eV": 3.02, "gap_is_direct": true, "least_direct_gap_eV": 3.02, "density_g_per_cm3": 3.26, "volume_Å3_per_atom": 11.44, "magnetic_order": "none", "formation_energy_with_spin_orbit_eV_per_atom": -0.653, "band_gap_with_spin_orbit_eV": 2.99, "least_direct_gap_with_spin_orbit_eV": 2.99, "covalent_groups_of_non_metals_per_formula_unit": {"C8H2Br3NO4": 1, "H2O": 4}, "dimensions_of_bonding": 1, "is_polar": false, "nearest_neighbours_Å": {"H–O": 0.97, "N–H": 1.01, "C–O": 1.25, "N–C": 1.35, "C–C": 1.38, "C–Br": 1.89, "Pb–O": 2.35}, "neighbours": {"N": "2 H at 1.01 Å (116° apart) and 1 C at 1.35 Å", "H1 and H4": "1 O at 0.97 Å, facing 1 O at 2.22 Å (O–H···O 120 to 126°)", "H2, H3, H6, H9 and H10": "1 O at 0.97 to 0.99 Å, facing 1 O at 1.75 to 1.92 Å (O–H···O 152 to 177°)", "H5 and H7": "1 N at 1.01 Å, facing 1 O at 2.32 to 2.36 Å (N–H···O 147 to 157°)", "H8": "1 O at 0.99 Å, facing 1 O at 1.74 Å (O–H···O 174°)", "Pb": "6 O at 2.35 to 2.78 Å [2 more O at 3.09 to 3.15 Å]", "C1 and C8": "2 O at 1.25 to 1.27 Å (123 to 126° apart) and 1 C at 1.50 Å", "C2 and C7": "3 C at 1.38 to 1.50 Å", "C3, C5 and C6": "2 C at 1.38 to 1.41 Å (121 to 123° apart) and 1 Br at 1.89 to 1.91 Å", "C4": "1 N at 1.35 Å and 2 C at 1.41 Å", "O1 and O5": "2 H at 0.97 to 0.99 Å (102 to 108° apart)", "O2": "1 C at 1.25 Å", "O3 and O7": "1 C at 1.26 to 1.27 Å and 1 Pb at 2.35 to 2.50 Å (C–O–Pb 98 to 112°)", "O4": "2 H at 0.98 Å (107° apart) and 2 Pb at 2.71 and 2.78 Å (Pb–O–Pb 92°)", "O6": "1 C at 1.26 Å and 1 Pb at 2.77 Å (C–O–Pb 86°)", "O8": "2 H at 0.97 and 0.99 Å (109° apart) and 1 Pb at 2.44 Å", "Br1, Br2 and Br3": "1 C at 1.89 to 1.91 Å"}, "shortest_distances_of_other_pairs_Å": {"Pb–C": 2.95, "Pb–Pb": 3.96}, "lowest_mixture_of_other_formulas": [{"formula": "H2O", "space_group": "R-3", "share_of_atoms": 0.29, "formation_energy_eV_per_atom": -1.067, "structure_is_from": "the Materials Project"}, {"formula": "CO2", "space_group": "Pa-3", "share_of_atoms": 0.242, "formation_energy_eV_per_atom": -1.384, "structure_is_from": "the Materials Project"}, {"formula": "NH4Br", "space_group": "P-43m", "share_of_atoms": 0.194, "formation_energy_eV_per_atom": -0.6, "structure_is_from": "the Materials Project"}, {"formula": "C", "share_of_atoms": 0.177}, {"formula": "PbBr2", "space_group": "Pnma", "share_of_atoms": 0.097, "formation_energy_eV_per_atom": -1.055, "structure_is_from": "the Materials Project"}], "energy_above_that_mixture_meV_per_atom": 199}, "measured": ["The calculation began from the structure of COD 7207630 (Zhang et al., CrystEngComm, 2012, doi:10.1039/c2ce06540a)."], "notes_on_the_results": {"notes": ["DFT reaches this structure both by itself and after a learned potential has taken the relaxation's first steps. No distortion of lower symmetry was looked for, except any that an order of spins or orbitals brings, so the crystal may be unstable against one.", "Its volume ends 6% smaller than in the measured structure from which it began. The calculation leaves out thermal and zero-point expansion.", "Through its 6 O, Pb shares an edge with 1 Pb. That count leaves out N, C and Br.", "The strongest bonds, judged by their lengths, form chains and separate H₂O groups, and the shortest contact between those is H–O at 1.74 Å. Between atoms other than H it is Pb–O at 2.71 Å.", "No moments survive from a start with parallel spins.", "The band gap is direct, at the zone-boundary point k = (0.5, 0.5, 0.5). Here k is in the reciprocal axes of the conventional cell."]}, "run_times": {"relaxation_and_ground_state": ["The learned potential PET-MAD, first guess at the structure, which DFT may not use (62 atoms): 49 s on 4 vCPUs (AMD EPYC).", "Our DFT code, r²SCAN+rVV10 single point, 3 runs (62 atoms): from 10 s (12 k-points) to 22 s (18 k-points, spin-polarised) on 16 vCPUs (AMD EPYC), summing to 50 s.", "Our DFT code, r²SCAN+rVV10 relaxation, 3 runs (62 atoms): from 33 s (60 k-points, 2 steps) to 52 s (18 k-points, 12 steps) on 16 vCPUs (AMD EPYC), summing to 2.1 min.", "Our DFT code, r²SCAN+rVV10 single point with band energies, 2 runs (62 atoms, 18 k-points): 25 s (bands at 47 k-points) and 41 s (bands at 96 k-points) on 16 vCPUs (AMD EPYC).", "Our DFT code, r²SCAN+rVV10+SOC single point with band energies (62 atoms, 12 k-points, bands at 12 k-points): 37 s on 16 vCPUs (AMD EPYC).", "Together these used 77 vCPU-minutes."]}}